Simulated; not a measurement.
{"formula": "ErMnO3", "space_group": "P6_3cm", "property": "band gap and magnetic moments under pressure", "method": {"name": "r²SCAN+U (U = 1.7 eV on Mn), from cells of slightly less and more volume with the shape and atoms relaxed, at 0 K", "program": "our DFT code", "known_error": "In our tests of r²SCAN on nine mostly stiff crystals without moments, the gap's dE/d ln V was on average 1.0 eV from the measured one and its dE/dP 7 meV per GPa, though a soft crystal's error per GPa can be many times that, and those tests say nothing of a magnet's slopes; none of those tests used our PAW files with 4f in the core."}, "notes": ["With 4f held in the core, the band edges are those of the other electrons, and the real crystal may have a 4f level between them.", "The remaining notes are on the crystal's structure and ground state.", "Er is calculated as trivalent, with its 4f electrons held in the core, so their moment and levels are left out. Its PAW file is pslibrary's, regenerated with an added f projector that was set by agreement with VASP.", "In our tests on oxides, the gap in r²SCAN with a U missed measured ones by 0.5 eV on average, and was about as often too wide as too narrow.", "r²SCAN+U can choose the wrong magnetic order, or give one to a crystal that really has none."], "caution": "The crystal's structure or ground state is in some doubt; see the notes after the results.", "structure": {"cell": {"a": 6.076, "c": 11.388}, "sites": [["Er", "2a", 0, 0, 0], ["Er", "4b", "1/3", "2/3", 0.0454], ["Mn", "6c", 0.3336, 0, 0.2758], ["O", "2a", 0, 0, 0.3007], ["O", "4b", "1/3", "2/3", 0.2547], ["O", "6c", 0.3051, 0, 0.1117], ["O", "6c", 0.361, 0, 0.4397]], "relaxed_in": "r²SCAN+U (U = 1.7 eV on Mn)", "starting_structure": "a measured one from the Crystallography Open Database"}, "values": {"gap_slope_with_pressure_meV_per_GPa": 10.4, "gap_slope_with_log_volume_eV": -1.78, "least_direct_gap_slope_with_log_volume_eV": -1.78, "log_moment_slope_with_log_volume": 0.3, "hydrostatic_bulk_modulus_GPa": 172}, "ground_state": {"method": "r²SCAN+U", "program": "our DFT code", "energy_above_hull_meV_per_atom": 0, "band_gap_eV": 1.33, "magnetic_order_without_4f_moments": "ferrimagnetic", "kind_of_order_is_decided_in_this_method": false}, "notes_on_the_results": {"notes": ["With 2% less and more volume (steps of 0.02 in ln V), and the shape and atoms relaxed, in the same magnetic order, the pressure changes by +3.58 and −3.28 GPa, which is a bulk modulus of 172 GPa. Each 1% of volume changes a by 0.41% and c by 0.19%.", "The r²SCAN+U gap changes by +36 meV when squeezed and by −36 meV when stretched, so dE/d ln V is −1.78 eV and dE/dP is 10.4 meV per GPa.", "The gap stays direct, so the least direct gap has nearly the same slope.", "The integral of the spin density's size, which is 0.82 μB per atom, changes by −0.59% when squeezed and by +0.60% when stretched, so d ln m/d ln V is 0.30. The net moment doesn't change.", "The remaining notes are on the crystal's structure and ground state.", "The magnetic order is undecided, since the lowest states are too close to rank with confidence.", "The gap depends on the order: in r²SCAN+U and on the same k-points, another state, with opposed spins and no net moment, has a gap that is 0.06 eV wider."]}, "run_times": {"this_property": ["Our DFT code, r²SCAN+U relaxation in a fixed cell, 6 runs (30 atoms, 108 k-points, spin-polarised): from 37 s (2 steps) to 3.2 min (4 steps) on 16 vCPUs, summing to 12 min.", "Our DFT code, r²SCAN+U single point with band energies, 3 runs (30 atoms, 108 k-points, spin-polarised): from 63 s (bands at 24 k-points) to 1.8 min (bands at 53 k-points) on 16 vCPUs (Intel Xeon), summing to 4.4 min.", "Together these used 4.5 vCPU-hours."]}}